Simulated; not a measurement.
{"material": "amorphous SiO₂/largely crystalline HfO₂ with an oxide layer of 75% Sn and 25% W", "family": "dipole layers between amorphous silica and largely crystalline hafnia", "design": {"dopant": "Sn", "codopant": "W", "share": 25}, "added_cations_1e14_per_cm2": {"Sn": 5.44, "W": 1.81}, "method": "Learned potentials made this structure. NEP89 quenched the two films, and PET-MAD relaxed them, and then, with every mass set to 25 u, melted the middle of the stack at 5000 K, held it at 3200 K for 4.5 ps, cooled it to 1400 K in 9 ps and then to 100 K, and relaxed it. r²SCAN at 500 eV (PAW, Γ point, dipole correction) then relaxed it for up to 12 steps, towards 0.12 eV/Å. Atoms tagged 0 stayed where the potentials put them, and those tagged 2 moved as one body. The undoped stacks' and crystalline oxides' values were calculated beforehand in the DFT code, with the same PAW files. A threshold shift is the vacuum step of a blank, which is the same stack with a layer of HfO₂, less this stack's.", "check_against_measurements": "This method missed its check: for six elements, differences between mean shifts were 0.32 V off, where 0.25 was allowed and predicting no change gives 0.44. That supports a large change's direction, and not its size. The other quantities are unchecked. No measured shift was compared for Sn. No measured shift was compared for W.", "limits": "There is no silicon channel, gate metal or fixed charge, and the layer was put at the interface by hand. The potentials have no explicit long-range electrostatics. PET-MAD's energies favour large dipoles more than r²SCAN's do, so it probably exaggerates differences between layers. The slab's free faces can set its gap. The melt's height is fixed by an assumed volume for each oxide, which the added thickness mostly repeats.", "note": "This is one small glass. Its step scatters from glass to glass by 0.6 to 1.2 V, depending on the layer, so only the mean of many is a prediction. A state's shares are as the DFT code divides it among the atoms, and another division would give other shares.", "zero_of_the_shifts": "The blank only adds HfO₂ to HfO₂, which should shift nothing, yet its vacuum step lies 0.26 ± 0.05 V from that of the stack with no layer, for an unknown cause. So the zero of these shifts is unsure by about that much, and those from the blank were mostly more negative than the measured ones. This layer's mean shift is negative from the blank and positive from the stack with no layer, so the calculation doesn't show which way it moves a threshold.", "threshold_shift_of_all_cells_V": {"mean": -0.111, "standard_error": 0.076, "cells": 116, "mean_from_the_stack_with_no_layer": 0.153}, "r2SCAN": {"vacuum_step_hafnia_less_silica_eV": -0.373, "slab_gap_eV": 1.317, "highest_filled_state_shares": {"O": 0.95, "Si": 0.0, "Hf": 0.03, "Sn": 0.02, "W": 0.0}, "lowest_empty_state_shares": {"O": 0.55, "Si": 0.03, "Hf": 0.02, "Sn": 0.39, "W": 0.01}, "threshold_shift_V": -1.482, "largest_force_left_eV_per_angstrom": 0.973, "dopants": {"Sn": {"effective_coordination_number": 5.04, "oxygen_bond_angstrom": 2.038, "share_of_its_oxygens_on_Si": 0.27, "share_of_its_oxygens_on_Hf": 0.58}, "W": {"effective_coordination_number": 4.07, "oxygen_bond_angstrom": 1.796, "share_of_its_oxygens_on_Si": 0.33, "share_of_its_oxygens_on_Hf": 0.22}}, "Si_O_Si_bridges": 43, "oxygens_on_one_Si": 10, "O_O_bonds": 0}, "structure_from_the_learned_potentials": {"cell_angstrom": [10.5, 10.5, 30.0], "elements": "O O O O O O O O O O Si O O Si O Si O Si Si Si O O Si O Si Si O O O O O O O O O Si Si Si Si O O O O Si Si Si Si O O O O O O Si O Si Si Si O Si Si O O O Si O O O O O O O Hf O O Hf O O O Hf Hf O Hf O Hf Hf Hf Hf O Hf O O Hf O O O Hf Hf Hf O O O O O O O O O O O O Hf Hf O Hf Hf O O O Hf O O Hf O O O O O Hf O O O O O O Hf O O Hf O O O O Hf O O O O O O Sn W W Sn O O Sn O Sn O O O O O O O O O Sn Sn", "tags": "00000010100110011001011100111000000101111111001101010010101110101011111111121122221111221121212211222221111222121122121111112121212212212211222211111111111111111111111111", "positions_angstrom": [[5.554, 1.892, 6.383], [6.562, 4.452, 5.875], [10.26, 9.547, 7.82], [0.335, 1.472, 8.939], [4.855, 10.169, 7.748], [3.696, 0.195, 5.407], [0.182, 6.212, 13.086], [0.95, 10.071, 5.494], [2.743, 0.131, 12.147], [6.982, 8.707, 7.848], [5.445, 3.518, 6.677], [3.765, 8.7, 15.449], [4.11, 2.371, 12.702], [2.313, 3.588, 6.311], [0.058, 5.784, 8.086], [3.347, 7.619, 9.637], [3.169, 7.218, 13.353], [0.138, 5.9, 6.472], [1.889, 1.726, 8.543], [3.069, 1.245, 13.275], [4.656, 7.613, 8.653], [1.915, 7.177, 9.02], [10.432, 7.031, 14.518], [7.874, 3.696, 9.801], [2.177, 0.62, 5.867], [10.296, 10.442, 9.149], [6.448, 3.656, 12.024], [2.772, 1.328, 9.842], [10.379, 3.351, 14.788], [8.821, 9.131, 5.79], [3.919, 3.954, 6.219], [5.776, 3.847, 8.267], [0.394, 7.495, 6.122], [2.238, 0.575, 7.475], [6.264, 9.827, 5.607], [6.56, 7.347, 10.91], [7.304, 8.705, 6.235], [5.153, 3.605, 13.006], [0.669, 6.229, 9.508], [7.729, 4.866, 16.222], [9.0, 10.432, 10.119], [6.413, 5.911, 10.109], [3.408, 9.183, 10.1], [2.841, 7.52, 14.907], [7.601, 5.665, 6.317], [6.919, 4.729, 9.071], [7.927, 3.47, 11.41], [2.974, 9.535, 18.89], [7.612, 5.646, 7.94], [3.489, 6.56, 10.83], [9.173, 5.46, 5.871], [8.303, 1.942, 11.599], [2.057, 3.175, 7.858], [10.387, 9.056, 6.278], [0.98, 9.873, 10.155], [5.102, 0.3, 6.263], [4.121, 6.485, 12.314], [5.566, 8.991, 8.613], [0.894, 5.035, 10.646], [2.446, 10.393, 10.59], [10.184, 5.685, 11.646], [7.103, 7.134, 5.78], [9.037, 4.546, 11.931], [1.957, 2.213, 5.444], [8.69, 0.371, 11.688], [1.336, 4.87, 5.961], [6.208, 8.773, 10.13], [7.894, 7.342, 11.801], [5.616, 3.615, 14.525], [10.02, 6.89, 10.482], [4.296, 4.946, 12.704], [5.113, 9.621, 17.381], [8.382, 2.849, 19.287], [8.209, 1.939, 14.557], [8.458, 6.97, 20.953], [1.425, 7.234, 23.061], [1.104, 3.287, 17.015], [9.952, 4.302, 18.695], [8.424, 5.868, 24.537], [10.175, 4.569, 24.165], [4.927, 1.985, 23.064], [4.927, 5.865, 24.533], [10.104, 5.588, 20.428], [6.623, 1.477, 19.007], [1.395, 3.014, 19.066], [8.606, 8.222, 19.084], [6.673, 9.818, 24.163], [6.678, 4.572, 24.164], [10.192, 5.938, 15.705], [6.67, 0.118, 20.493], [6.673, 8.345, 22.771], [1.461, 1.754, 20.905], [1.424, 1.983, 23.065], [4.954, 6.965, 20.742], [1.424, 8.674, 24.586], [8.423, 0.616, 24.54], [4.722, 8.402, 19.039], [10.207, 0.344, 20.463], [10.173, 9.819, 24.164], [3.176, 3.094, 22.779], [10.175, 3.095, 22.778], [8.422, 8.674, 24.583], [4.928, 3.425, 24.59], [4.892, 1.713, 20.957], [8.283, 8.299, 17.112], [1.269, 7.86, 14.944], [6.663, 8.909, 19.307], [4.921, 0.616, 24.536], [10.175, 8.345, 22.774], [3.175, 8.346, 22.774], [10.221, 1.781, 19.05], [8.424, 7.233, 23.058], [3.136, 5.638, 20.435], [3.072, 6.986, 18.832], [4.924, 7.233, 23.059], [3.176, 4.569, 24.166], [1.418, 9.701, 20.87], [1.426, 5.864, 24.534], [6.721, 3.996, 19.08], [6.773, 5.565, 20.382], [1.482, 6.996, 20.969], [6.353, 9.596, 14.737], [1.392, 8.319, 19.378], [1.355, 4.45, 20.55], [8.426, 3.426, 24.59], [8.522, 9.715, 20.626], [10.172, 5.816, 22.578], [8.413, 1.669, 20.957], [8.425, 1.982, 23.065], [5.337, 6.854, 17.525], [1.424, 3.423, 24.593], [3.167, 0.567, 22.579], [8.478, 4.384, 20.763], [3.175, 5.818, 22.579], [10.17, 0.567, 22.58], [3.121, 0.425, 20.452], [4.924, 8.673, 24.587], [6.672, 0.567, 22.579], [9.743, 4.237, 16.64], [4.784, 9.73, 20.646], [1.422, 0.614, 24.538], [6.676, 5.817, 22.576], [6.678, 3.096, 22.776], [3.173, 9.82, 24.164], [7.574, 6.384, 18.719], [5.477, 7.357, 12.168], [5.011, 3.696, 17.208], [3.017, 6.11, 15.731], [9.984, 0.505, 12.724], [3.766, 0.607, 14.581], [7.194, 6.765, 16.632], [9.922, 1.544, 14.309], [5.02, 10.199, 15.694], [2.026, 3.522, 15.119], [6.617, 6.976, 14.746], [7.61, 9.967, 12.42], [7.496, 8.287, 13.54], [2.927, 4.489, 18.65], [6.721, 3.057, 16.044], [4.795, 4.463, 20.5], [9.288, 8.116, 14.302], [10.323, 9.489, 18.885], [1.639, 1.852, 13.792], [5.763, 1.297, 16.146], [10.346, 6.964, 18.991], [10.31, 0.54, 15.611], [3.2, 1.898, 18.96], [8.384, 2.695, 17.159], [3.964, 5.462, 17.288], [5.021, 2.863, 19.206]]}, "structure_after_r2SCAN": {"cell_angstrom": [10.5, 10.5, 30.0], "elements": "O O O O O O O O O O Si O O Si O Si O Si Si Si O O Si O Si Si O O O O O O O O O Si Si Si Si O O O O Si Si Si Si O O O O O O Si O Si Si Si O Si Si O O O Si O O O O O O O Hf O O Hf O O O Hf Hf O Hf O Hf Hf Hf Hf O Hf O O Hf O O O Hf Hf Hf O O O O O O O O O O O O Hf Hf O Hf Hf O O O Hf O O Hf O O O O O Hf O O O O O O Hf O O Hf O O O O Hf O O O O O O Sn W W Sn O O Sn O Sn O O O O O O O O O Sn Sn", "tags": "00000010100110011001011100111000000101111111001101010010101110101011111111121122221111221121212211222221111222121122121111112121212212212211222211111111111111111111111111", "positions_angstrom": [[5.554, 1.892, 6.383], [6.562, 4.452, 5.875], [10.26, 9.547, 7.82], [0.335, 1.472, 8.939], [4.855, 10.169, 7.748], [3.696, 0.195, 5.407], [0.594, 5.794, 13.1], [0.95, 10.071, 5.494], [2.665, 0.377, 12.189], [6.982, 8.707, 7.848], [5.445, 3.518, 6.677], [3.941, 8.35, 15.327], [4.644, 2.152, 12.69], [2.313, 3.588, 6.311], [0.058, 5.784, 8.086], [3.352, 7.625, 9.638], [3.143, 6.933, 13.196], [0.138, 5.9, 6.472], [1.889, 1.726, 8.543], [3.358, 1.364, 13.289], [4.656, 7.613, 8.653], [1.924, 7.226, 8.988], [10.649, 6.769, 14.412], [7.919, 3.726, 9.796], [2.177, 0.62, 5.867], [10.296, 10.442, 9.149], [6.717, 3.837, 12.146], [2.794, 1.315, 9.822], [10.261, 3.235, 14.57], [8.821, 9.131, 5.79], [3.919, 3.954, 6.219], [5.776, 3.847, 8.267], [0.394, 7.495, 6.122], [2.238, 0.575, 7.475], [6.264, 9.827, 5.607], [6.535, 7.326, 10.866], [7.304, 8.705, 6.235], [5.381, 3.578, 13.003], [0.772, 6.176, 9.469], [7.855, 4.751, 16.138], [8.982, 10.396, 10.084], [6.359, 5.894, 10.075], [3.37, 9.137, 10.279], [2.958, 7.3, 14.73], [7.601, 5.665, 6.317], [6.919, 4.729, 9.071], [8.076, 3.443, 11.378], [3.099, 9.325, 18.845], [7.612, 5.646, 7.94], [3.52, 6.426, 10.696], [9.173, 5.46, 5.871], [8.231, 1.862, 11.571], [2.057, 3.175, 7.858], [10.387, 9.056, 6.278], [0.97, 9.91, 10.2], [5.102, 0.3, 6.263], [4.167, 6.288, 12.155], [5.566, 8.991, 8.613], [1.132, 4.878, 10.484], [2.438, 10.433, 10.645], [10.516, 5.422, 11.607], [7.103, 7.134, 5.78], [9.351, 4.329, 11.89], [1.957, 2.213, 5.444], [8.759, 0.334, 11.64], [1.336, 4.87, 5.961], [6.177, 8.785, 10.145], [7.904, 7.312, 11.685], [5.666, 3.71, 14.565], [10.218, 6.738, 10.625], [4.342, 4.744, 12.553], [5.16, 9.462, 17.259], [8.47, 2.663, 19.256], [8.018, 1.707, 14.545], [8.559, 6.787, 20.832], [1.547, 7.07, 22.978], [1.27, 3.363, 16.746], [10.08, 4.125, 18.633], [8.547, 5.704, 24.454], [10.297, 4.404, 24.083], [5.05, 1.82, 22.981], [5.05, 5.701, 24.45], [10.214, 5.429, 20.39], [6.74, 1.331, 18.926], [1.518, 2.825, 19.054], [8.72, 8.066, 18.993], [6.795, 9.653, 24.08], [6.8, 4.408, 24.081], [10.576, 5.606, 15.575], [6.797, -0.043, 20.425], [6.796, 8.181, 22.688], [1.573, 1.587, 20.782], [1.546, 1.819, 22.983], [5.052, 6.803, 20.611], [1.546, 8.51, 24.504], [8.545, 0.451, 24.458], [4.841, 8.231, 18.988], [10.313, 0.168, 20.378], [10.295, 9.655, 24.081], [3.298, 2.93, 22.697], [10.298, 2.931, 22.695], [8.544, 8.51, 24.5], [5.051, 3.261, 24.508], [5.018, 1.526, 20.865], [8.46, 8.063, 16.968], [1.421, 7.679, 14.909], [6.784, 8.817, 19.126], [5.044, 0.451, 24.453], [10.297, 8.18, 22.691], [3.297, 8.182, 22.691], [10.327, 1.633, 18.932], [8.547, 7.069, 22.976], [3.228, 5.459, 20.394], [3.19, 6.76, 18.678], [5.046, 7.069, 22.977], [3.298, 4.404, 24.083], [1.522, 9.528, 20.781], [1.548, 5.7, 24.452], [6.827, 3.838, 18.991], [6.864, 5.398, 20.326], [1.612, 6.818, 20.861], [6.443, 9.447, 14.658], [1.491, 8.151, 19.299], [1.454, 4.248, 20.509], [8.548, 3.262, 24.508], [8.64, 9.523, 20.551], [10.294, 5.652, 22.496], [8.528, 1.477, 20.856], [8.547, 1.818, 22.983], [5.344, 6.689, 17.296], [1.547, 3.258, 24.511], [3.29, 0.403, 22.497], [8.59, 4.21, 20.664], [3.297, 5.654, 22.497], [10.293, 0.402, 22.498], [3.244, 0.231, 20.394], [5.047, 8.509, 24.504], [6.794, 0.403, 22.497], [9.75, 4.087, 16.696], [4.925, 9.548, 20.565], [1.544, 0.45, 24.455], [6.799, 5.653, 22.494], [6.8, 2.932, 22.694], [3.296, 9.656, 24.082], [7.567, 6.277, 18.618], [5.461, 7.244, 12.121], [5.063, 3.568, 17.18], [3.001, 5.602, 15.46], [10.121, 0.639, 12.606], [3.753, 0.395, 14.525], [7.221, 6.626, 16.544], [9.728, 1.48, 14.242], [5.091, 10.057, 15.595], [1.662, 4.01, 14.905], [6.799, 6.786, 14.627], [7.853, 9.89, 12.525], [7.638, 8.142, 13.487], [2.969, 4.29, 18.607], [6.724, 2.956, 16.04], [4.895, 4.297, 20.409], [9.496, 7.788, 14.055], [10.436, 9.317, 18.79], [2.246, 2.471, 13.817], [5.78, 1.176, 16.029], [10.435, 6.776, 18.913], [10.41, 0.545, 15.472], [3.312, 1.719, 18.887], [8.449, 2.549, 17.07], [3.981, 5.304, 17.295], [5.129, 2.68, 19.166]]}, "run_times": ["melt and quench of 2 cells with the learned potential PET-MAD, 64 runs (170 atoms): 2,104 to 5,144 s each on 4 vCPUs (AMD EPYC, Intel Xeon).", "r²SCAN relaxation, 128 runs (170 atoms): 124 to 938 s each on 16 vCPUs (AMD EPYC, Intel Xeon).", "HSE06 single point, 3 runs (170 atoms): 432 to 1,078 s each on 16 vCPUs (AMD EPYC, Intel Xeon)."]}